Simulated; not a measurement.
{"property": "core-level binding energies and their shifts (XPS)", "surface": "amorphous SiO₂ with 4.1 OH per nm²", "species": "InCl3 (indium trichloride), adsorbed whole. Its In is bonded to 1 O of the surface. It accepts 1 hydrogen bond.", "structure_from": "r²SCAN+rVV10 in our DFT code relaxed it, after a search with a learned potential. It's the lowest structure found in which the adsorbate stays whole, and its reactions, which may lead lower, weren't searched for. In that functional it lies at -1.42 eV from the clean slab and the free adsorbate.", "series": ["Core levels after adsorption of the compounds MCl3 on amorphous SiO₂ with 4.1 OH per nm², changing the central atom M", "Core levels after adsorption of InCl3 on hydroxylated amorphous oxides, changing the oxide", "Core levels after adsorption of InCl3 on hydroxylated SiO₂, changing its form and face", "Core levels after adsorption of InCl3 on the metals, nitrides and oxides that meet in selective deposition, changing the surface"], "slab": "The slab was cut from a glass that the learned potential PET-MAD-S 1.6 quenched from the melt, and that r²SCAN+rVV10 relaxed to zero stress. Its lower part is held, and the cut bonds there are capped with H or OH. That potential chose which silanols to condense, and annealed the top, and r²SCAN+rVV10 then chose among several forms. Here its cell has 60 O, 29 Si, 12 H, In and 3 Cl in all, on 1.45 nm², which makes 0.69 of the added species per nm². This is one patch of 1.5 nm² of one glass, whose sites differ from each other and from other patches'. It has strained small rings, and hollows about 5 Å deep. The clean face is metastable, as a rearranged form of a slab of 101 atoms lies about 1.6 eV lower in r²SCAN+rVV10.", "definition": "A binding energy is the energy that takes one electron out of that atom's core shell, with the other electrons relaxed and the nuclei held, as in the main line of an X-ray photoelectron spectrum (XPS). It counts from the clean face's vacuum level, with the substrate's own lines held where they are on the clean face, as spectra are aligned in practice. A measured spectrum counts from the sample's Fermi level, and so lies several eV lower, so it's the distances between the lines here, the substrate's included, that compare with one. A shift is this line less the other, so that a positive one is a higher binding energy. Its initial-state part is the change in the depth of the shell's Kohn–Sham level without a hole, and its final-state part is the rest, which is negative where the hole is better screened. Satellites, multiplets and vibrations are left out.", "method": "Plane-wave PAW DFT in VASP 6.6.1, in r²SCAN, HSE06 and PBEsol, all on that one structure, with a cutoff of 450 eV, real-space projectors, Gaussian smearing of 0.05 eV, the Γ point, and the Coulomb kernel cut off across the vacuum. The PAW files are O, Si_GW, H, In_d and Cl_GW. Each energy is the difference of two self-consistent total energies, with and without the hole (ΔSCF). The hole is spherical and has no spin, and the rest of the core is frozen. The runs have no spin. The electron leaves the slab. Our own classical correction turns the thin slab, with a hole in every cell, into a thick solid with one hole. It treats the hole as a charge in a layered dielectric (after Komsa and Pasquarello, Phys. Rev. Lett. 110, 095505, 2013), whose permittivity is the slab's own answer to a field in r²SCAN. With a hole the bands' fillings are held, with few or no empty bands, so VASP's warnings of too few bands and of their order are expected. The energy is minimised until a step gains under 3 meV, or for at most 16 steps (twice, if those still gain over 30), in PBEsol from the ground state's orbitals, and then in each other functional from the last one's. That aims at the state which grows out of the ground state, though where the hole pulls an empty level down, electrons can drift into it. Charges are Bader's, from critic2, and count the hole's own. They're only a rough guide to a shift, since a hole makes its atom's basin swell, and the border between two atoms of one element moves easily. So a species' gain of Bader electrons overstates what the hole draws from the slab, most of all where its atom is bonded to the surface. A bond here is a distance within about 0.4 Å of the sum of two covalent radii.", "scale": "The calculation gives only differences, so each functional is made to match one measured line of each element, which no shift depends on: In 3d5/2 at 443.9 eV from the Fermi level in indium (as given by the X-Ray Data Booklet), with HSE06 made to match r²SCAN on InMe3 gas instead; Cl 2p3/2 at 207.39 eV in HCl gas (as given by Beach, 1985); O 1s at 539.9 eV in H2O gas (as given by Ozaki et al., 2016); Si 2p3/2 at 107.1 eV in SiH4 gas (our estimate from the 107.3 eV that Ozaki et al., 2016 give for Si 2p, which we take for the doublet's centre). ", "known_errors": "Our lab check was on OH, water and small molecules on oxides, half of them on TiO₂. r²SCAN missed 14 measured shifts between two lines of one element in one sample by 0.30 eV on average, or 11% of their mean size (HSE06 by 0.31 eV and PBEsol by 0.29 eV), and by 1.1 at most, and had the right sign in 14 of the 14 of 0.2 eV or more. It missed 4 distances between lines of unlike elements by 0.34 eV on average, or 0.16% (HSE06 by 0.26 eV and PBEsol by 0.53 eV), and by 0.5 at most. That met our own marks. It had no case like this one, with such a species on this sort of substrate, so these values' errors may be larger. The scale of In is set in a metallic crystal, and carries over to other materials less well. On such scales r²SCAN's binding energies of gases were off from measurements by -0.1 to +0.1 eV for Sn, -1.2 to -0.3 eV for Ti, -1.1 to -0.3 eV for Cr, +0.3 to +0.4 eV for Fe and +0.2 to +0.9 eV for Co (at most 0.3%), and no other element was tested. A distance between such a line and another element's has that error too, and shifts between like compounds should be surer. On the molecules by which we chose the PAW files, r²SCAN's shifts differed on average from those of all-electron PySCF, whose whole core relaxes, by 0.04 eV for In (2%; 3 molecules; 0.08 eV in the final-state part alone), 0.09 eV for Cl (3%; 7 molecules; 0.03 eV in the final-state part alone), 0.03 eV for O (2%; 8 molecules; 0.05 eV in the final-state part alone) and 0.18 eV for Si (7%; 6 molecules; 0.11 eV in the final-state part alone). In tests on a few insulators and semiconductors, a line moved by 0.03 eV on average and 0.16 at most with the holes twice as far apart, at the same coverage (21 holes, in PBEsol); by 0.03 eV on average and 0.10 at most with a thicker slab (9 holes, in PBEsol); by 0.01 eV on average and 0.08 at most with a finer k-mesh (15 holes, in PBEsol); by 0.03 eV on average and 0.13 at most with a cutoff of 600 eV and exact projectors (9 holes, in r²SCAN). Between our thin slabs of one compound, the distance of the substrate's own lines from each other varies by up to about 0.4 eV (0.7 in SrTiO₃). No shift of a surface species from a free molecule was checked against measurements, and such a one also has the error of the face's vacuum level. The lines are for this coverage, and include the field of the species in the other cells. In three PBEsol tests outside metals, a quarter of the coverage moved a line by 0.14 to 0.37 eV, or 14 to 27% of the species' change to the vacuum level. A line also depends on its structure: bonds 0.02 Å shorter moved one molecule's Hf 4f by 0.22 eV.", "substrate": {"about": "Its own lines are of a hole on one atom near the clean slab's middle, which is only 5 Å under its outermost atoms, moved by their initial-state shifts to the mean of that element's atoms there.", "binding_energy_eV": {"Si 2p3/2": {"r²SCAN": 108.86, "HSE06": 108.91, "PBEsol": 108.59}, "O 1s": {"r²SCAN": 538.2, "HSE06": 538.17, "PBEsol": 538.16}}, "standard_deviation_of_those_atoms'_levels_in_r²SCAN_eV": {"Si": 0.18, "O": 0.16}, "electronic_permittivity_in_the_slab's_middle_in_r²SCAN": 2.3, "change_of_the_vacuum_level_from_the_clean_face's_in_r²SCAN_eV": 0.38}, "lines": [{"line": "In 3d5/2", "atom": "In1", "which_is": "In in InCl3, bonded to 3 Cl, and to O of the surface", "atoms_like_it_with_itself": 1, "bond_lengths_ang": {"Cl": [2.3, 2.32, 2.38], "surface O": [2.19]}, "height_over_the_clean_face's_outermost_heavy_atom_ang": 1.1, "binding_energy_eV": {"r²SCAN": 451.75, "HSE06": 451.79, "PBEsol": 451.57}, "shifts": [{"from": "free InCl3's In bonded to 3 Cl", "eV": {"r²SCAN": -1.54, "HSE06": -1.55, "PBEsol": -1.58}, "initial-state_part_in_r²SCAN_eV": -0.86, "final-state_part_in_r²SCAN_eV": -0.68}], "in_r²SCAN": {"bader_charge_without_and_with_the_hole_e": [1.69, 2.08], "species'_gain_of_bader_electrons_with_the_hole": 0.11, "correction_for_the_hole's_images_already_included_eV": 2.48}}, {"line": "Cl 2p3/2", "atom": "Cl2", "which_is": "Cl in InCl3, bonded to In", "atoms_like_it_with_itself": 2, "bond_lengths_ang": {"In": [2.3]}, "height_over_the_clean_face's_outermost_heavy_atom_ang": 2.6, "binding_energy_eV": {"r²SCAN": 204.67, "HSE06": 204.67, "PBEsol": 204.66}, "shifts": [{"from": "free InCl3's Cl bonded to In", "eV": {"r²SCAN": -1.26, "HSE06": -1.25, "PBEsol": -1.3}, "initial-state_part_in_r²SCAN_eV": -0.73, "final-state_part_in_r²SCAN_eV": -0.53}], "in_r²SCAN": {"bader_charge_without_and_with_the_hole_e": [-0.55, 0.14], "species'_gain_of_bader_electrons_with_the_hole": 0.08, "correction_for_the_hole's_images_already_included_eV": 2.58}}, {"line": "Cl 2p3/2", "atom": "Cl3", "which_is": "Cl in InCl3, bonded to In", "atoms_like_it_with_itself": 1, "bond_lengths_ang": {"In": [2.38]}, "hydrogen_bonds": ["accepted from O, 2.22 Å from the H"], "height_over_the_clean_face's_outermost_heavy_atom_ang": 1.7, "binding_energy_eV": {"r²SCAN": 204.97, "HSE06": 204.97, "PBEsol": 204.96}, "shifts": [{"from": "free InCl3's Cl bonded to In", "eV": {"r²SCAN": -0.95, "HSE06": -0.96, "PBEsol": -1.0}, "initial-state_part_in_r²SCAN_eV": -0.32, "final-state_part_in_r²SCAN_eV": -0.63}], "in_r²SCAN": {"bader_charge_without_and_with_the_hole_e": [-0.62, 0.09], "species'_gain_of_bader_electrons_with_the_hole": 0.1, "correction_for_the_hole's_images_already_included_eV": 2.51}}, {"line": "O 1s", "atom": "O4", "which_is": "surface O bonded to H and Si, and to In of the species", "atoms_like_it_with_itself": 1, "bond_lengths_ang": {"H": [1.01], "Si": [1.66], "species In": [2.19]}, "hydrogen_bonds": ["donated to O, 1.61 Å from the H"], "height_over_the_clean_face's_outermost_heavy_atom_ang": -0.3, "binding_energy_eV": {"r²SCAN": 539.05, "HSE06": 539.06, "PBEsol": 538.95}, "shifts": [{"from": "the substrate's own line", "eV": {"r²SCAN": 0.85, "HSE06": 0.89, "PBEsol": 0.78}, "initial-state_part_in_r²SCAN_eV": 0.85, "final-state_part_in_r²SCAN_eV": 0.0}], "in_r²SCAN": {"bader_charge_without_and_with_the_hole_e": [-1.5, -0.9], "correction_for_the_hole's_images_already_included_eV": 2.34}}], "agreement_of_the_functionals": {"shifts_whose_sign_they_agree_on": 4, "shifts_whose_sign_they_disagree_on": 0, "their_mean_span": "0.06 eV, or 5% of the shifts' mean size"}, "clean_face's_top_atoms'_binding_energies_in_r²SCAN_eV": ["O bonded to H and Si, 0.0 Å deep: 537.80", "O bonded to H and Si, 0.4 Å deep: 538.92", "O bonded to 2 Si, 2.8 Å deep: 538.15"], "structure": {"about": "In Å, with z along the outward normal. The atoms with lines are numbered, and the rest of the species and the slab's nearest atoms follow.", "cell_ang": [[12.048, 0.0, 0.0], [-0.184, 12.041, 0.0], [0.0, 0.0, 23.0]], "atoms": ["In1 0.00 0.00 0.00", "Cl2 0.73 1.54 1.55", "Cl3 -1.81 -1.41 0.64", "O4 -1.31 1.12 -1.36", "Cl 1.44 -0.99 -1.52", "H -2.26 0.81 -1.30", "Si -1.21 2.38 -2.42", "H -1.18 -2.99 -0.78", "O -3.83 0.85 -1.65", "O -2.71 2.95 -2.56", "O -0.19 3.48 -1.81", "O -0.66 1.84 -3.87", "H -4.64 -1.73 -0.30", "O -1.07 -3.67 -1.47", "Si -4.15 2.17 -2.54", "H -4.42 0.08 -1.48", "O 1.37 0.29 -4.62"]}, "run_times": ["the ground state of a slab in VASP, in PBEsol and then r²SCAN and then HSE06, with its answer to a field (105 atoms): 845 s on 16 vCPUs (Intel Xeon).", "a core hole of a slab in VASP, in PBEsol and then r²SCAN and then HSE06, 4 runs (105 atoms): 460 to 848 s each on 16 vCPUs (AMD EPYC, Intel Xeon)."]}